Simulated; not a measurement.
{"formula": "Gd3GaO6", "space_group": "Cmc2_1", "property": "piezoelectric response", "method": {"name": "r²SCAN, from the Berry phases and stresses of strained cells, the Born charges and the vibrations at Γ, at 0 K, with those charges from Berry phases, and with the electronic permittivity in HSE06, in its magnetic order", "program": "dft", "known_error": "In our tests of r²SCAN on three crystals like wurtzite, d₃₃ was 2 to 20% from the measured one, and a soft crystal's coefficients, or those whose electrons' and atoms' parts largely cancel, can be much further off; none of those tests was on a magnet."}, "notes": ["The coefficients are the independent ones of one domain, in Voigt's notation, with x along a and y in the plane of a and b. e is for a held strain, and d for a free crystal.", "The remaining notes are on the crystal's structure and ground state.", "The gap in r²SCAN is typically 20 to 30% too narrow, by our tests.", "r²SCAN can choose the wrong magnetic order, or give one to a crystal that really has none."], "caution": "The crystal's structure or ground state is in some doubt; see the notes after the results.", "structure": {"cell": {"a": 8.984, "b": 11.264, "c": 5.477}, "sites": [["Gd", "4a", 0, 0.1032, 0], ["Gd", "8b", 0.193, 0.3944, 0.0452], ["Ga", "4a", 0, 0.3074, 0.5777], ["O", "4a", 0, 0.2846, 0.2456], ["O", "4a", 0, 0.4594, 0.7142], ["O", "8b", 0.1563, 0.2375, 0.7508], ["O", "8b", 0.16, 0.0152, 0.2741]], "relaxed_in": "r²SCAN", "starting_structure": "a measured one from the Crystallography Open Database"}, "values": {"largest_longitudinal_e_C_per_m2": 0.25, "largest_longitudinal_d_pC_per_N": 2.4, "largest_shear_d_pC_per_N": 6.0, "size_of_hydrostatic_d_pC_per_N": 0.5, "largest_longitudinal_g_mV_m_per_N": 18.6, "largest_thickness_coupling_k2_percent": 0.2, "largest_shear_thickness_coupling_k2_percent": 1.3, "largest_clamped_film_e31f_C_per_m2": 0.35, "largest_harvesting_figure_GPa": 0.9, "e_C_per_m2": {"e15": 0.3, "e24": 0.17, "e31": -0.08, "e32": -0.23, "e33": 0.19}, "d_pC_per_N": {"d15": 6.0, "d24": 3.0, "d31": -0.3, "d32": -1.3, "d33": 1.2}, "elastic_constants_GPa": {"C11": 246, "C12": 82.8, "C13": 94.9, "C22": 236, "C23": 94.1, "C33": 289, "C44": 56.9, "C55": 49.5, "C66": 47.6}}, "ground_state": {"method": "r²SCAN", "program": "dft", "energy_above_hull_meV_per_atom": 0, "magnetic_order": "antiferromagnetic", "kind_of_order_is_decided_in_this_method": false}, "notes_on_the_results": {"notes": ["Perturbation theory here doesn't take r²SCAN with spin, so the electronic permittivity, on which k² and g rest in part, is HSE06's. The field's k-mesh was a little too coarse. So HSE06's response is corrected by half of the change that PBEsol shows from that mesh to a converged one, since HSE06's electronic permittivity changed by about that share in our tests. Uncorrected, the mean electronic permittivity is 3.75. In our tests HSE06's electronic permittivity was 5% below the measured one in MnO, and 7 to 25% below PBEsol+U's in four oxides.", "The longitudinal e is largest in size along (x, y, z) = (0.69, 0.00, 0.72), at +0.25 C/m². Of that, −0.07 comes from the electrons with the atoms held, and +0.32 from the atoms' shifts.", "A plate's most nearly longitudinal thickness vibration has a coupling k² of up to 0.2%, with the plate's normal along (x, y, z) = (0.70, 0.00, 0.71). Along it, the static permittivity with the cell held is 14.6, and the stiffness against stretching is 231 GPa. A shear thickness vibration's k² is up to 1.3%, with the normal along a. Its motion is along (x, y, z) = (0.00, 0.00, 1.00), with an e of 0.30 C/m² in size and a stiffness at zero field of 49.5 GPa. The static permittivity along that normal is 15.1.", "In a film that its substrate holds in the plane, the transverse coefficient e₃₁,f, which is the charge on its faces for a stretch in the plane, is up to 0.35 C/m² in size, with the film's normal along (x, y, z) = (0.86, 0.00, 0.50). With that normal, e₃₁,f is −0.35 C/m² for a stretch along (x, y, z) = (−0.50, 0.00, 0.86), against −0.21 for one across that. Of the −0.35, +0.31 comes from the electrons with the atoms held, and −0.66 from the atoms' shifts. The harvesting figure e₃₁,f²/ε is up to 0.9 GPa, with the normal along (x, y, z) = (0.86, 0.00, 0.51), where the film's relative permittivity is 14.9.", "In size, the largest longitudinal d is 2.4 pC/N, along (x, y, z) = (0.76, 0.00, 0.65). The largest voltage coefficient g of a plate with electrodes on its faces, which is d over the free crystal's permittivity, both along its normal, is 18.6 mV m/N, along (x, y, z) = (0.75, 0.00, 0.66). The largest shear coefficient of any cut is 6.0 pC/N in size, with the field along a, and the shear in a plane that contains the field. The hydrostatic coefficient, which is the polarisation that an equal pressure on all sides gives, is 0.5 pC/N in size. For a field along the polar axis, in whichever sense gives the larger result, the least of the three principal strain coefficients is −1.2 pC/N.", "For comparison, the crystal was relaxed again and calculated wholly in PBEsol. Its volume there is 1.9% smaller. That gives a largest longitudinal e of 0.25 C/m² and d of 2.5 pC/N. That relaxation, and any run in PBEsol with phonons or Berry phases, count in this record's times, but not in its values.", "The remaining notes are on the crystal's structure and ground state.", "The magnetic order is undecided, since the lowest states are too close to rank with confidence."]}, "run_times": {"this_property": ["r²SCAN finite-difference Γ-point phonons with their ground state (20 atoms, 48 k-points, spin-polarised): 21 min on 16 vCPUs (AMD EPYC).", "r²SCAN single point with Berry-phase polarisation, 42 runs (20 atoms, 80 k-points, spin-polarised): 71 s to 7.3 min each on 16 vCPUs, summing to 84 min.", "HSE06 single point (20 atoms, 8 k-points, spin-polarised): 1.8 min on 16 vCPUs (Intel Xeon).", "HSE06 DFPT permittivity and Born charges with their ground state (20 atoms, 8 k-points, spin-polarised): 9.2 min on 16 vCPUs (AMD EPYC).", "PBEsol single point (20 atoms, 48 k-points, spin-polarised): 32 s on 4 vCPUs (AMD EPYC).", "PBEsol single point, 2 runs (20 atoms, spin-polarised): 48 s (180 k-points) and 50 s (175 k-points) on 16 vCPUs (AMD EPYC).", "PBEsol single point with band energies, 4 runs (20 atoms, spin-polarised): from 56 s (180 k-points, bands at 10 k-points) to 3.5 min (175 k-points, bands at 10 k-points) on 16 vCPUs, summing to 7.0 min.", "PBEsol DFPT permittivity and Born charges with their ground state, 2 runs (20 atoms, spin-polarised): 54 s (8 k-points) and 3.4 min (48 k-points, 96-point k-mesh for the field's response in a reduced basis) on 16 vCPUs (AMD EPYC).", "PBEsol relaxation (20 atoms, 48 k-points, spin-polarised, 6 steps): 50 s on 16 vCPUs (AMD EPYC).", "PBEsol DFPT Γ-point phonons, permittivity and Born charges with their ground state (20 atoms, 48 k-points, 96-point k-mesh for the field's response in a reduced basis, spin-polarised): 54 min on 16 vCPUs (AMD EPYC).", "PBEsol single point with Berry-phase polarisation, 3 runs (20 atoms, 80 k-points, spin-polarised): 2.1 to 2.2 min each on 4 vCPUs (AMD EPYC), summing to 6.5 min.", "PBEsol single point with Berry-phase polarisation, 4 runs (20 atoms, 80 k-points, spin-polarised): 85 s to 1.9 min each on 16 vCPUs (AMD EPYC), summing to 6.6 min.", "Together these used 51 vCPU-hours."]}}